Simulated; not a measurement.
{"formula": "TaWMo2", "space_group": "Imm2", "property": "electric field gradients and quadrupole couplings", "method": {"name": "r²SCAN", "program": "dft", "known_error": "In our tests on 74 crystals, 83 quadrupole couplings of various elements lay typically 10% from the measured ones, and within 25% four times in five, though small ones can be far off."}, "notes": ["The gradients are for atoms at rest. Vzz is the tensor's principal value of largest size. A coupling is the size of eQVzz/h, for the isotope's tabulated quadrupole moment Q (Stone, IAEA, INDC(NDS)-0833, 2021). A site's number counts its element's sites in the structure's order.", "Spin–orbit coupling is left out, which can move the gradients at and beside Ta and W. In our tests it moved some heavy elements' by next to nothing, and Bi's in Bi₂Se₃ by over half.", "We haven't compared a gradient at W with measurement, so the known error doesn't cover it."], "caution": "Some of these results are doubtful; see the notes after them.", "structure": {"cell": {"a": 3.186, "b": 4.498, "c": 9.04}, "sites": [["Ta", "2a", 0, 0, 0], ["W", "2b", 0, 0.5, 0.2447], ["Mo", "2a", 0, 0, 0.4986], ["Mo", "2b", 0, 0.5, 0.7526]], "relaxed_in": "r²SCAN", "starting_structure": "a calculated one from the Alexandria database"}, "values": {"sites": {"Ta": {"Vzz_1e21_V_per_m2": 2.53, "asymmetry": 0.06, "isotope": "181Ta", "quadrupole_coupling_size_MHz": 194, "highest_NQR_line_MHz": 41.6}, "W": {"Vzz_1e21_V_per_m2": 1.85, "asymmetry": 0.67}, "Mo1": {"Vzz_1e21_V_per_m2": 1.51, "asymmetry": 0.35, "Vzz_axis": "along b", "isotope": "95Mo", "quadrupole_coupling_size_MHz": 0.802, "highest_NQR_line_MHz": 0.235}, "Mo2": {"Vzz_1e21_V_per_m2": -2.18, "asymmetry": 0.21, "Vzz_axis": "along b", "isotope": "95Mo", "quadrupole_coupling_size_MHz": 1.16, "highest_NQR_line_MHz": 0.344}}}, "ground_state": {"method": "r²SCAN", "program": "dft", "energy_above_hull_meV_per_atom": 17, "magnetic_order": "none"}, "notes_on_the_results": {"notes": ["By Löwdin's projections, Mo1's d orbitals hold 5.35 electrons, and dxy + dx²−y² − (dxz + dyz)/2 − dz² is −0.10, with z along the axis of Vzz; Mo2's d orbitals hold 5.31 electrons, and dxy + dx²−y² − (dxz + dyz)/2 − dz² is +0.02, with z along the axis of Vzz. These counts move charge from anions to cations, so they compare only between sites with like neighbours, and to about 0.03 electron. A positive imbalance makes Vzz more positive, but uneven p orbitals, which aren't counted, often outweigh it.", "At Ta and W, a coarser mesh of k-points may change the gradient by up to a quarter, or by 0.04 × 10²¹ V/m² where it is small.", "The remaining notes are on the crystal's structure and ground state.", "Another structure of this formula, one from OQMD in space group Fm-3m, lies 14 meV per atom below the crystal."]}, "run_times": {"this_property": ["r²SCAN single point with electric field gradients, 2 runs (4 atoms): 15 s (6,561 k-points) and 49 s (16,000 k-points) on 16 vCPUs (Intel Xeon).", "r²SCAN single point (4 atoms, 3,456 k-points): 60 s on 4 vCPUs (Intel Xeon).", "Together these used 21 vCPU-minutes."]}}